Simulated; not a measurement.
{"formula": "ZrAlSi", "space_group": "Cmcm", "property": "orbital make-up of the electronic states", "method": {"name": "r²SCAN, with Löwdin's projections of the states", "program": "our DFT code", "known_error": "In our tests on 61 crystals, our DFT code and VASP agreed within 0.05 eV on a centre and 1 point on a share nine times in ten, but another choice of orbitals often changes a share by 10 to 60% of itself, and typically moves a centre by 0.1 eV, or by 0.3 for an early metal's d and 0.7 for a metal's p."}, "notes": ["Our DFT code projects the states on free atoms' orbitals, made orthogonal by Löwdin's method, and our own script averages over energy, so counts and shares are approximate.", "A shell's centre is the mean energy of the middle 80% of its filled states, over all its element's atoms, and its marks are the means around their 10% and 90% points. Its count includes its share of the bonds, so a formally empty shell has one too.", "Energies are from the Fermi level, and states are counted down to −17 eV. A shell may have gaps between its marks, so its centre is a mean and needn't be a level. Weight in a distant band can pull a mark far out, and the centre too.", "Densities of states are of both spins, and are converged to about 5%, except beside narrow peaks and in dips. Those at the Fermi level are averaged over about 0.1 eV, so beside a steep edge they take in its tail.", "The rest of the states lies in shells that aren't named, such as most elements' outer s, or in no orbital, as between the atoms. Most metals' empty p shells aren't projected on, so their neighbours' counts and shares take in part of that weight."], "values": {"filled_shells": {"Zr 4d": {"electrons_per_atom": 3.3, "centre_eV": -2.57, "lower_mark_eV": -6.6, "upper_mark_eV": -0.4}, "Al 3p": {"electrons_per_atom": 2.1, "centre_eV": -4.85, "lower_mark_eV": -10.0, "upper_mark_eV": -1.8}, "Si 3p": {"electrons_per_atom": 3.0, "centre_eV": -3.85, "lower_mark_eV": -7.2, "upper_mark_eV": -1.5}}, "states_at_the_fermi_level_per_eV_per_atom": 0.46, "mean_states_per_eV_per_atom_in_ranges_from_the_fermi_level": {"−1.5 to 0 eV": 0.33, "−0.3 to 0 eV": 0.43, "0 to 0.3 eV": 0.5, "0 to 1.5 eV": 0.5}, "shares_at_the_fermi_level_percent": {"Zr 4d": 64, "Al 3p": 11, "Si 3p": 10, "the rest": 16}, "states_at_the_fermi_level_per_eV_per_atom_of_its_element": {"Zr 4d": 0.88, "Al 3p": 0.15, "Si 3p": 0.14}}, "structure": {"cell": {"a": 3.946, "b": 9.421, "c": 5.452}, "sites": [["Zr", "4c", 0, 0.2993, 0.25], ["Al", "4a", 0, 0, 0], ["Si", "4c", 0, 0.6019, 0.25]], "relaxed_in": "r²SCAN", "starting_structure": "a calculated one from the Alexandria database"}, "ground_state": {"method": "r²SCAN", "program": "our DFT code", "energy_above_hull_meV_per_atom": 56, "magnetic_order": "none"}, "notes_on_the_results": {"notes": ["Within 1.5 eV of the Fermi level the density of states, per eV and atom and averaged over about 0.1 eV, is highest (0.58) at the upper end of that range. Within 1.5 eV of the Fermi level it is lowest (0.23) at −0.70 eV."]}, "run_times": {"this_property": ["Our DFT code, r²SCAN single point with density of states (6 atoms, 700 k-points, 3,888-point k-mesh for the density of states): 11 s on 16 vCPUs (AMD EPYC)."]}}